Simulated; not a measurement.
{"series": "HfO2 with n Si on cation sites, in a cell of 32 formula units, with the dopants in quasi-random arrangement 2, stress-free", "what_changes": "the number n", "about": "These values are gathered from the members' own records, and the series may have further members that aren't given here. A pair of members is compared in the methods that have both. The methods disagree on it if two put it in opposite orders, each by more than any stated margin, and it's otherwise too close to tell if one is within that margin. Signs are counted likewise. A percentage is null where the mean size is within the margin. Agreement between methods doesn't show that they're right.", "quantities": [{"quantity": "the monoclinic (P2₁/c) phase's energy over the polar phase's, in meV per formula unit", "methods_and_checks": ["DFT, from structures that the learned potential PET-MAD proposed. Each semilocal functional has its own relaxations, and any other method is a single point on those of r²SCAN+rVV10. The nearest checks against measurements follow, for r²SCAN+rVV10. The tetragonal phase's energy over the monoclinic's at 0 K, against the heats of that change in hot HfO2 and ZrO2: 28% too high on 2 values (mark 30%); the change is 98% off. This missed our marks. Whether the dopants with which one lab found a high remanent polarisation (Y, La, Sr, Ba, Nd, Sm and Er) favour polar over monoclinic HfO2, at 6.25%, more than those with a low one (Al, Ga, In, Mg, Co and Ni): 42 of 42 pairs go the right way. This met our marks. The order within either group wasn't tested. Which way HfO2's phases move with more Y, Sr, Ba, Mg or Ce, against experiment: 5 of 6 go the right way. This met our marks. The wrong one is Mg's."], "members": [{"member": "n = 0 (Hf32O64)", "r²SCAN+rVV10": -44.2, "r²SCAN": -61.7, "PBEsol": -60.8, "LDA": -49.6, "HSE06": -69.3, "RPA@r²SCAN": -45.1}, {"member": "n = 2 (Hf30Si2O64)", "r²SCAN+rVV10": -42.4, "r²SCAN": -58.9, "PBEsol": -54.0, "LDA": -44.1, "HSE06": -68.4}, {"member": "n = 4 (Hf28Si4O64)", "note": "No value, as the polar phase distorted past our own limits for counting it as that phase, or changed its variant."}], "agreement": {"margin": 2.0, "all methods": {"on_each_member's_sign": {"agree": 2, "disagree": 0}, "on_each_pair's_order": {"agree": 0, "disagree": 0, "too_close_to_tell": 1}}, "r²SCAN against r²SCAN+rVV10": {"on_each_member's_sign": {"agree": 2, "disagree": 0}, "on_each_pair's_order": {"agree": 0, "disagree": 0, "too_close_to_tell": 1}, "mean_difference": -17.0, "mean_absolute_difference_as_percent_of_the_mean_size": 39.3, "mean_absolute_difference_in_changes_between_members_as_percent_of_their_mean_size": null}, "PBEsol against r²SCAN+rVV10": {"on_each_member's_sign": {"agree": 2, "disagree": 0}, "on_each_pair's_order": {"agree": 0, "disagree": 0, "too_close_to_tell": 1}, "mean_difference": -14.1, "mean_absolute_difference_as_percent_of_the_mean_size": 32.6, "mean_absolute_difference_in_changes_between_members_as_percent_of_their_mean_size": null}, "LDA against r²SCAN+rVV10": {"on_each_member's_sign": {"agree": 2, "disagree": 0}, "on_each_pair's_order": {"agree": 0, "disagree": 0, "too_close_to_tell": 1}, "mean_difference": -3.55, "mean_absolute_difference_as_percent_of_the_mean_size": 8.2, "mean_absolute_difference_in_changes_between_members_as_percent_of_their_mean_size": null}, "HSE06 against r²SCAN+rVV10": {"on_each_member's_sign": {"agree": 2, "disagree": 0}, "on_each_pair's_order": {"agree": 0, "disagree": 0, "too_close_to_tell": 1}, "mean_difference": -25.6, "mean_absolute_difference_as_percent_of_the_mean_size": 59.0, "mean_absolute_difference_in_changes_between_members_as_percent_of_their_mean_size": null}}}, {"quantity": "the tetragonal (P4₂/nmc) phase's energy over the polar phase's, in meV per formula unit", "methods_and_checks": ["DFT, from structures that the learned potential PET-MAD proposed. Each semilocal functional has its own relaxations, and any other method is a single point on those of r²SCAN+rVV10. The nearest checks against measurements follow, for r²SCAN+rVV10. The tetragonal phase's energy over the monoclinic's at 0 K, against the heats of that change in hot HfO2 and ZrO2: 28% too high on 2 values (mark 30%); the change is 98% off. This missed our marks. Whether the dopants with which one lab found a high remanent polarisation (Y, La, Sr, Ba, Nd, Sm and Er) favour polar over monoclinic HfO2, at 6.25%, more than those with a low one (Al, Ga, In, Mg, Co and Ni): 42 of 42 pairs go the right way. This met our marks. The order within either group wasn't tested. Which way HfO2's phases move with more Y, Sr, Ba, Mg or Ce, against experiment: 5 of 6 go the right way. This met our marks. The wrong one is Mg's."], "members": [{"member": "n = 0 (Hf32O64)", "r²SCAN+rVV10": 81.3, "r²SCAN": 82.7, "PBEsol": 75.3, "LDA": 68.3, "HSE06": 77.2, "RPA@r²SCAN": 74.4}, {"member": "n = 2 (Hf30Si2O64)", "note": "Its own record lists a doubt. The cell that is listed as tetragonal is so only on average. It has distorted with the cell's own period, and only 43% of the Hf and Zr that could have eight bonds keep them. An undistorted tetragonal phase would lie higher.", "r²SCAN": -6.4, "PBEsol": 0.0, "HSE06": -11.7}, {"member": "n = 4 (Hf28Si4O64)", "note": "No value, as the polar phase distorted past our own limits for counting it as that phase, or changed its variant."}]}, {"quantity": "the polar phase's gap, in eV", "methods_and_checks": ["DFT, from structures that the learned potential PET-MAD proposed. Each semilocal functional has its own relaxations, and any other method is a single point on those of r²SCAN+rVV10. The gap counts a defect's level. The nearest checks against measurements follow. The HSE06 gap, against a film of Hf0.5Zr0.5O2: 6% too high on 1 value (mark 10%). This met our marks."], "members": [{"member": "n = 0 (Hf32O64)", "r²SCAN+rVV10": 4.98, "r²SCAN": 4.98, "PBEsol": 4.38, "LDA": 4.37, "HSE06": 6.14, "G₀W₀@r²SCAN": 6.47}, {"member": "n = 2 (Hf30Si2O64)", "r²SCAN+rVV10": 4.59, "r²SCAN": 4.62, "PBEsol": 4.03, "LDA": 4.0, "HSE06": 5.75}, {"member": "n = 4 (Hf28Si4O64)", "note": "No value, as the polar phase distorted past our own limits for counting it as that phase, or changed its variant."}], "agreement": {"margin": 0.03, "all methods": {"on_each_member's_sign": {"agree": 2, "disagree": 0}, "on_each_pair's_order": {"agree": 1, "disagree": 0}}, "r²SCAN against r²SCAN+rVV10": {"on_each_member's_sign": {"agree": 2, "disagree": 0}, "on_each_pair's_order": {"agree": 1, "disagree": 0}, "mean_difference": 0.015, "mean_absolute_difference_as_percent_of_the_mean_size": 0.3, "mean_absolute_difference_in_changes_between_members_as_percent_of_their_mean_size": 7.7}, "PBEsol against r²SCAN+rVV10": {"on_each_member's_sign": {"agree": 2, "disagree": 0}, "on_each_pair's_order": {"agree": 1, "disagree": 0}, "mean_difference": -0.58, "mean_absolute_difference_as_percent_of_the_mean_size": 12.1, "mean_absolute_difference_in_changes_between_members_as_percent_of_their_mean_size": 10.3}, "LDA against r²SCAN+rVV10": {"on_each_member's_sign": {"agree": 2, "disagree": 0}, "on_each_pair's_order": {"agree": 1, "disagree": 0}, "mean_difference": -0.6, "mean_absolute_difference_as_percent_of_the_mean_size": 12.5, "mean_absolute_difference_in_changes_between_members_as_percent_of_their_mean_size": 5.1}, "HSE06 against r²SCAN+rVV10": {"on_each_member's_sign": {"agree": 2, "disagree": 0}, "on_each_pair's_order": {"agree": 1, "disagree": 0}, "mean_difference": 1.16, "mean_absolute_difference_as_percent_of_the_mean_size": 24.2, "mean_absolute_difference_in_changes_between_members_as_percent_of_their_mean_size": 0.0}}}, {"quantity": "the barrier to uniform reversal by the tetragonal structure, in meV per formula unit", "methods_and_checks": ["DFT, from structures that the learned potential PET-MAD proposed. Each semilocal functional has its own relaxations, and any other method is a single point on those of r²SCAN+rVV10. A barrier is its top over the starting state, so it leaves out the larger climb from any lower structure on the way. Barriers have no measured values. The nearest checks against measurements follow, for r²SCAN+rVV10. The steepest slope of a uniform reversal's energy against its polarisation, on the route where it's least, against the coercive fields along c of (111) HfO2 films with Ce, Y or Zr: 7.7 times as large on 5 values (mark 50%). This missed our marks. Films switch by nuclei and moving walls."], "members": [{"member": "n = 0 (Hf32O64)", "r²SCAN+rVV10": 85.6, "r²SCAN": 84.6, "PBEsol": 79.8, "LDA": 78.9, "HSE06": 80.2, "RPA@r²SCAN": 83.9}, {"member": "n = 2 (Hf30Si2O64)", "r²SCAN+rVV10": 51.0, "r²SCAN": 42.8, "PBEsol": 52.6, "LDA": 61.7, "HSE06": 39.5}, {"member": "n = 4 (Hf28Si4O64)", "note": "No value, as the polar phase distorted past our own limits for counting it as that phase, or changed its variant."}], "agreement": {"margin": 2.0, "all methods": {"on_each_member's_sign": {"agree": 2, "disagree": 0}, "on_each_pair's_order": {"agree": 1, "disagree": 0}}, "r²SCAN against r²SCAN+rVV10": {"on_each_member's_sign": {"agree": 2, "disagree": 0}, "on_each_pair's_order": {"agree": 1, "disagree": 0}, "mean_difference": -4.6, "mean_absolute_difference_as_percent_of_the_mean_size": 6.7, "mean_absolute_difference_in_changes_between_members_as_percent_of_their_mean_size": 20.8}, "PBEsol against r²SCAN+rVV10": {"on_each_member's_sign": {"agree": 2, "disagree": 0}, "on_each_pair's_order": {"agree": 1, "disagree": 0}, "mean_difference": -2.1, "mean_absolute_difference_as_percent_of_the_mean_size": 5.4, "mean_absolute_difference_in_changes_between_members_as_percent_of_their_mean_size": 21.4}, "LDA against r²SCAN+rVV10": {"on_each_member's_sign": {"agree": 2, "disagree": 0}, "on_each_pair's_order": {"agree": 1, "disagree": 0}, "mean_difference": 2.0, "mean_absolute_difference_as_percent_of_the_mean_size": 12.7, "mean_absolute_difference_in_changes_between_members_as_percent_of_their_mean_size": 50.3}, "HSE06 against r²SCAN+rVV10": {"on_each_member's_sign": {"agree": 2, "disagree": 0}, "on_each_pair's_order": {"agree": 1, "disagree": 0}, "mean_difference": -8.45, "mean_absolute_difference_as_percent_of_the_mean_size": 12.4, "mean_absolute_difference_in_changes_between_members_as_percent_of_their_mean_size": 17.6}}}, {"quantity": "the barrier to uniform reversal across the cation planes, in meV per formula unit", "methods_and_checks": ["DFT, from structures that the learned potential PET-MAD proposed. Each semilocal functional has its own relaxations, and any other method is a single point on those of r²SCAN+rVV10. A barrier is its top over the starting state, so it leaves out the larger climb from any lower structure on the way. Barriers have no measured values. The nearest checks against measurements follow, for r²SCAN+rVV10. The steepest slope of a uniform reversal's energy against its polarisation, on the route where it's least, against the coercive fields along c of (111) HfO2 films with Ce, Y or Zr: 7.7 times as large on 5 values (mark 50%). This missed our marks. Films switch by nuclei and moving walls."], "members": [{"member": "n = 0 (Hf32O64)", "r²SCAN+rVV10": 167.7, "r²SCAN": 182.0, "PBEsol": 170.5, "LDA": 166.2, "HSE06": 200.1, "RPA@r²SCAN": 180.2}, {"member": "n = 2 (Hf30Si2O64)", "r²SCAN+rVV10": 178.1, "r²SCAN": 184.9, "PBEsol": 178.7, "LDA": 180.7, "HSE06": 199.1}, {"member": "n = 4 (Hf28Si4O64)", "note": "No value, as the polar phase distorted past our own limits for counting it as that phase, or changed its variant."}], "agreement": {"margin": 2.0, "all methods": {"on_each_member's_sign": {"agree": 2, "disagree": 0}, "on_each_pair's_order": {"agree": 0, "disagree": 0, "too_close_to_tell": 1}}, "r²SCAN against r²SCAN+rVV10": {"on_each_member's_sign": {"agree": 2, "disagree": 0}, "on_each_pair's_order": {"agree": 1, "disagree": 0}, "mean_difference": 10.6, "mean_absolute_difference_as_percent_of_the_mean_size": 6.1, "mean_absolute_difference_in_changes_between_members_as_percent_of_their_mean_size": 72.1}, "PBEsol against r²SCAN+rVV10": {"on_each_member's_sign": {"agree": 2, "disagree": 0}, "on_each_pair's_order": {"agree": 1, "disagree": 0}, "mean_difference": 1.7, "mean_absolute_difference_as_percent_of_the_mean_size": 1.0, "mean_absolute_difference_in_changes_between_members_as_percent_of_their_mean_size": 21.2}, "LDA against r²SCAN+rVV10": {"on_each_member's_sign": {"agree": 2, "disagree": 0}, "on_each_pair's_order": {"agree": 1, "disagree": 0}, "mean_difference": 0.55, "mean_absolute_difference_as_percent_of_the_mean_size": 1.2, "mean_absolute_difference_in_changes_between_members_as_percent_of_their_mean_size": 39.4}, "HSE06 against r²SCAN+rVV10": {"on_each_member's_sign": {"agree": 2, "disagree": 0}, "on_each_pair's_order": {"agree": 0, "disagree": 0, "too_close_to_tell": 1}, "mean_difference": 26.7, "mean_absolute_difference_as_percent_of_the_mean_size": 15.4, "mean_absolute_difference_in_changes_between_members_as_percent_of_their_mean_size": 109.6}}}, {"quantity": "the barrier on the lowest free path found, in meV per formula unit", "methods_and_checks": ["DFT, from structures that the learned potential PET-MAD proposed. Each semilocal functional has its own relaxations, and any other method is a single point on those of r²SCAN+rVV10. A barrier is its top over the starting state, so it leaves out the larger climb from any lower structure on the way. On a free path the rows of atoms needn't reverse in step, so its barrier depends on the cell's size. The main method is r²SCAN+rVV10. The other methods have only the saddle that is highest in the main one. Barriers have no measured values. The nearest checks against measurements follow, for r²SCAN+rVV10. The steepest slope of a uniform reversal's energy against its polarisation, on the route where it's least, against the coercive fields along c of (111) HfO2 films with Ce, Y or Zr: 7.7 times as large on 5 values (mark 50%). This missed our marks. Films switch by nuclei and moving walls."], "members": [{"member": "n = 0 (Hf32O64)", "r²SCAN+rVV10": 60.9, "r²SCAN": 65.4, "PBEsol": 60.0, "LDA": 59.7}, {"member": "n = 2 (Hf30Si2O64)", "note": "Its own record lists a doubt. On the free path HSE06 has only a point at the r²SCAN+rVV10 top, and is much lower there. Its own top may lie elsewhere on that path and be higher. The free path's top lies at 0.50 eV a cell in PET-MAD and 0.92 in r²SCAN+rVV10, where an atom has moved 0.11 Å from the path. So the search is a poor guide here, and it wasn't tested that this saddle still joins the two states.", "r²SCAN+rVV10": 28.6, "r²SCAN": 22.2, "PBEsol": 29.8, "LDA": 35.8, "HSE06": 18.7}, {"member": "n = 4 (Hf28Si4O64)", "note": "No value, as the polar phase distorted past our own limits for counting it as that phase, or changed its variant."}]}, {"quantity": "the polarisation that reverses by the tetragonal structure, in μC/cm²", "methods_and_checks": ["DFT, from structures that the learned potential PET-MAD proposed. Each semilocal functional has its own relaxations, and any other method is a single point on those of r²SCAN+rVV10. The nearest checks against measurements follow, for r²SCAN+rVV10. The polarisation by the tetragonal route, against spontaneous ones inferred from Y-doped HfO2 films: 12% off on 3 values (mark 20%). This met our marks. That polarisation, against √3 times the remanent one of (111) HfO2 films with Ce, Y or Zr: 2.1 times as large on 5 values (mark 20%); the changes are 46% off; 2 of 2 go the right way. This missed our marks. A remanent value counts only the part of a film that is polar and switches."], "members": [{"member": "n = 0 (Hf32O64)", "r²SCAN+rVV10": 53.9, "r²SCAN": 52.2, "PBEsol": 54.4, "LDA": 56.9}, {"member": "n = 2 (Hf30Si2O64)", "r²SCAN+rVV10": 42.5, "r²SCAN": 39.3, "PBEsol": 43.2, "LDA": 46.6}, {"member": "n = 4 (Hf28Si4O64)", "note": "No value, as the polar phase distorted past our own limits for counting it as that phase, or changed its variant."}], "agreement": {"margin": 0.3, "all methods": {"on_each_member's_sign": {"agree": 2, "disagree": 0}, "on_each_pair's_order": {"agree": 1, "disagree": 0}}, "r²SCAN against r²SCAN+rVV10": {"on_each_member's_sign": {"agree": 2, "disagree": 0}, "on_each_pair's_order": {"agree": 1, "disagree": 0}, "mean_difference": -2.45, "mean_absolute_difference_as_percent_of_the_mean_size": 5.1, "mean_absolute_difference_in_changes_between_members_as_percent_of_their_mean_size": 13.2}, "PBEsol against r²SCAN+rVV10": {"on_each_member's_sign": {"agree": 2, "disagree": 0}, "on_each_pair's_order": {"agree": 1, "disagree": 0}, "mean_difference": 0.6, "mean_absolute_difference_as_percent_of_the_mean_size": 1.2, "mean_absolute_difference_in_changes_between_members_as_percent_of_their_mean_size": 1.8}, "LDA against r²SCAN+rVV10": {"on_each_member's_sign": {"agree": 2, "disagree": 0}, "on_each_pair's_order": {"agree": 1, "disagree": 0}, "mean_difference": 3.55, "mean_absolute_difference_as_percent_of_the_mean_size": 7.4, "mean_absolute_difference_in_changes_between_members_as_percent_of_their_mean_size": 9.6}}}, {"quantity": "the polarisation that reverses across the cation planes, in μC/cm²", "methods_and_checks": ["DFT, from structures that the learned potential PET-MAD proposed. Each semilocal functional has its own relaxations, and any other method is a single point on those of r²SCAN+rVV10. The nearest checks against measurements follow, for r²SCAN+rVV10. The polarisation by the tetragonal route, against spontaneous ones inferred from Y-doped HfO2 films: 12% off on 3 values (mark 20%). This met our marks. That polarisation, against √3 times the remanent one of (111) HfO2 films with Ce, Y or Zr: 2.1 times as large on 5 values (mark 20%); the changes are 46% off; 2 of 2 go the right way. This missed our marks. A remanent value counts only the part of a film that is polar and switches."], "members": [{"member": "n = 0 (Hf32O64)", "r²SCAN+rVV10": 68.2, "r²SCAN": 69.3, "PBEsol": 67.7, "LDA": 67.4}, {"member": "n = 2 (Hf30Si2O64)", "r²SCAN+rVV10": 80.1, "r²SCAN": 82.4, "PBEsol": 79.5, "LDA": 78.4}, {"member": "n = 4 (Hf28Si4O64)", "note": "No value, as the polar phase distorted past our own limits for counting it as that phase, or changed its variant."}], "agreement": {"margin": 0.3, "all methods": {"on_each_member's_sign": {"agree": 2, "disagree": 0}, "on_each_pair's_order": {"agree": 1, "disagree": 0}}, "r²SCAN against r²SCAN+rVV10": {"on_each_member's_sign": {"agree": 2, "disagree": 0}, "on_each_pair's_order": {"agree": 1, "disagree": 0}, "mean_difference": 1.7, "mean_absolute_difference_in_changes_between_members_as_percent_of_their_mean_size": 10.1}, "PBEsol against r²SCAN+rVV10": {"on_each_member's_sign": {"agree": 2, "disagree": 0}, "on_each_pair's_order": {"agree": 1, "disagree": 0}, "mean_difference": -0.55, "mean_absolute_difference_as_percent_of_the_mean_size": 0.7, "mean_absolute_difference_in_changes_between_members_as_percent_of_their_mean_size": 0.8}, "LDA against r²SCAN+rVV10": {"on_each_member's_sign": {"agree": 2, "disagree": 0}, "on_each_pair's_order": {"agree": 1, "disagree": 0}, "mean_difference": -1.25, "mean_absolute_difference_as_percent_of_the_mean_size": 1.7, "mean_absolute_difference_in_changes_between_members_as_percent_of_their_mean_size": 7.6}}}]}